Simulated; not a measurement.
{"formula": "Na3FeO3", "space_group": "P2_1/c", "property": "Bader charges", "method": {"name": "r²SCAN+U (U = 2.5 eV on Fe), with Bader's analysis of the density", "program": "our DFT code", "known_error": "In our tests on over 100 crystals, our DFT code's and VASP's mean charges of an element differed by 0.01 e in the median, and by about 0.3 e at most, in perchlorates, where our DFT code's match a calculation with all the electrons."}, "notes": ["A Bader charge is not an oxidation state: in a salt it's usually smaller, and in an alloy it also counts how the atoms share the space.", "Our own script averages the atoms' charges, and gives any maximum of the density on a bond between two like atoms of a non-metal or metalloid to those atoms.", "The remaining notes are on the crystal's structure and ground state.", "In our tests on oxides, the gap in r²SCAN with a U missed measured ones by 0.5 eV on average, and was about as often too wide as too narrow.", "r²SCAN+U can choose the wrong magnetic order, or give one to a crystal that really has none."], "values": {"mean_charges_e": {"Na": 0.86, "Fe": 1.69, "O": -1.42}, "mean_basin_volumes_Å3": {"Na": 9.0, "Fe": 10.5, "O": 19.0}}, "structure": {"cell": {"a": 5.761, "b": 12.558, "c": 6.152, "beta": 121.88}, "sites": [["Na", "4e", 0.035, 0.0155, 0.2794], ["Na", "4e", 0.0559, 0.2209, 0.694], ["Na", "4e", 0.4292, 0.0955, 0.1413], ["Fe", "4e", 0.4166, 0.6642, 0.7427], ["O", "4e", 0.049, 0.6275, 0.5478], ["O", "4e", 0.3209, 0.0625, 0.6974], ["O", "4e", 0.4686, 0.7297, 0.0458]], "relaxed_in": "r²SCAN+U (U = 2.5 eV on Fe)", "starting_structure": "a measured one from the Crystallography Open Database"}, "ground_state": {"method": "r²SCAN+U", "program": "our DFT code", "energy_above_hull_meV_per_atom": 0, "magnetic_order": "antiferromagnetic"}, "run_times": {"this_property": ["Our DFT code, r²SCAN+U single point with Bader charges (56 atoms, 48 k-points, spin-polarised): 2.0 min on 16 vCPUs (AMD EPYC)."]}}